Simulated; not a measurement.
{"formula": "SrTiO3", "space_group": "Pm-3m", "property": "vacancy", "of": {"defect": "O vacancy", "charge": 0}, "method": {"name": "r²SCAN supercell, relaxed in a fixed cell", "program": "dft", "known_error": "In 25 pure metals the vacancy's energy was 0.3 eV from the measured one on average and up to 1.1 eV off, and O's in twelve oxides 0.8 eV and up to 1.9; no alloy or metallic compound was checked, and of magnetic compounds only two oxides, whose O vacancies were 0.3 and 0.9 eV too high."}, "notes": ["It is in a supercell of 80 atoms that repeats every 11.1 Å.", "In the compound the chemical potential of O is at most its element's, and wherever it is lower, the vacancy costs less by as much.", "This functional tends to spread electrons that may really be localised, with a distortion and a deep level, and no starting structure was made to localise one.", "Only the neutral defect was calculated, though in a crystal with a gap a charged one may cost less.", "The remaining notes are on the crystal's structure and ground state.", "The gap in r²SCAN is typically 20 to 30% too narrow, by our tests."], "caution": "Some of these results are doubtful; see the notes after them.", "structure": {"cell": {"a": 3.907}, "sites": [["Sr", "1a", 0, 0, 0], ["Ti", "1b", 0.5, 0.5, 0.5], ["O", "3c", 0, 0.5, 0.5]], "relaxed_in": "r²SCAN", "starting_structure": "a measured one from the Crystallography Open Database"}, "values": {"formation_energy_with_its_atom_put_in_its_element_eV": 5.01, "the_same_with_no_atom_moved_eV": 6.5, "element_as": "O₂ molecules", "change_of_net_moment_muB": 0.0}, "ground_state": {"method": "r²SCAN", "program": "dft", "energy_above_hull_meV_per_atom": 0, "magnetic_order": "none"}, "notes_on_the_results": {"notes": ["Relaxing moves the nearest atoms: 2 Ti by 0.16 Å outwards on average.", "The crystal's gap in r²SCAN is 2.26 eV, and the vacancy leaves 2.0 electrons in the conduction band or near it. Electrons or holes crowd the band of so small a cell, and an estimate of that, 0.38 eV, has been taken off the energy. Even so, the vacancy's energy can lie 0.5 eV from a lone one's.", "A learned potential (PET-OMat) gave DFT its first guess. It finds the crystal itself ready to distort, which may be its own error, so it didn't look for other minima, and one may be lower."]}, "run_times": {"this_property": ["The learned potential PET-OMat, relaxations of a supercell with a vacancy (79 atoms, 1 defect position): 42 s on 16 vCPUs (AMD EPYC).", "r²SCAN relaxation in a fixed cell, 2 runs (2×2×2 k-mesh): 1.9 min (80 atoms, 4 steps) and 3.1 min (79 atoms, 6 steps) on 16 vCPUs (Intel Xeon).", "r²SCAN single point, 3 runs (79 atoms): from 25 s (16 k-points) to 1.7 min (2×2×2 k-mesh, spin-polarised) on 16 vCPUs, summing to 3.8 min.", "r²SCAN single point, 3 runs: from 1 s (5 atoms, 128 k-points) to 98 s (79 atoms, 2×2×2 k-mesh) on 4 vCPUs, summing to 1.7 min.", "Together these used 2.6 vCPU-hours.", "Its runs, timed or not, include those on the perfect crystal, but not any shared ones behind its element's energy."]}}